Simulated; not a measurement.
{"formula": "Rh3Si4", "space_group": "Pnma", "property": "pair of antisites", "of": {"defect": "Rh and Si on each other's sites", "charge": 0}, "method": {"name": "r²SCAN supercell, relaxed in a fixed cell", "program": "dft", "known_error": "It wasn't checked against measurement; in our tests larger cells changed it by up to 0.52 eV, and may change it by more where the two atoms aren't neighbours or leave their sites."}, "notes": ["Two nearby atoms of unlike elements, from among Rh and Si, were exchanged in a supercell of 112 atoms that repeats every 9.3 Å, and all atoms were relaxed in the fixed cell.", "An element's sites are numbered in the order in which the structure lists them."], "values": {"energy_to_exchange_two_nearby_atoms_eV": 1.37}, "structure": {"cell": {"a": 18.81, "b": 3.622, "c": 5.828}, "sites": [["Rh", "4c", 0.0322, 0.25, 0.1884], ["Rh", "4c", 0.1763, 0.25, 0.0051], ["Rh", "4c", 0.3256, 0.25, 0.1147], ["Si", "4c", 0.1431, 0.25, 0.3881], ["Si", "4c", 0.2683, 0.25, 0.7231], ["Si", "4c", 0.4098, 0.25, 0.4296], ["Si", "4c", 0.4507, 0.25, 0.9806]], "relaxed_in": "r²SCAN", "starting_structure": "a calculated one from the Materials Project"}, "ground_state": {"method": "r²SCAN", "program": "dft", "energy_above_hull_meV_per_atom": 0, "magnetic_order": "none"}, "notes_on_the_results": {"notes": ["The cheapest pair is Rh1–Si4 (2.46 Å), whose exchange takes 1.37 eV.", "The mean distance to the atoms that were nearest to each site goes from 2.49 to 2.69 Å with Si on Rh1's site (6 Si and 1 Rh, which end at 2.37 to 3.27 Å) and from 2.56 to 2.71 Å with Rh on Si4's site (6 Si and 3 Rh, which end at 2.33 to 3.02 Å). Those atoms are each site's nearest before the swap, and needn't be so afterwards. The distances that shorten by 0.4 Å or more, to under 3.6 Å, are 2 Rh–Si from 3.09 to 2.62 Å, 1 Rh–Si from 3.70 to 2.76 Å and 1 Si–Si from 4.19 to 3.55 Å. In all, 1 Si and 1 Rh move by 0.7 Å.", "A learned potential (PET-OMat) gave DFT its first guesses, and found no other low minimum by pushing the atoms around this pair, leaving aside any in which it goes back. Also relaxed: Rh3–Si4 (2.48 Å), 0.96 eV higher. That comparison is only on the relaxation's coarser k-points. Further pairs were relaxed only with that potential, which puts Rh1–Si4 (2.51 Å), Rh2–Si4 (4.08 Å), Rh2–Si4 (4.28 Å) and 12 more higher, though it can misrank them."]}, "run_times": {"this_property": ["Choice of a supercell: 2 s on 16 vCPUs (AMD EPYC).", "The learned potential PET-OMat, relaxations of a supercell with an antisite pair (112 atoms, 17 defect positions): 75 s on 16 vCPUs (AMD EPYC).", "r²SCAN relaxation in a fixed cell (112 atoms, 16 k-points, 5 steps): 2.1 min on 16 vCPUs (Intel Xeon).", "r²SCAN relaxation in a fixed cell, 2 runs (112 atoms, 16 k-points): 6 s (5 steps) and 7 s (6 steps) on one H100 GPU.", "r²SCAN single point, 2 runs (112 atoms, 16 k-points, spin-polarised): 2.3 to 2.4 min each on 16 vCPUs (Intel Xeon).", "r²SCAN single point, 3 runs (112 atoms): from 7 s (16 k-points, spin-polarised) to 10 s (96 k-points) on one H100 GPU, summing to 23 s.", "r²SCAN single point, 2 runs (28 atoms): 15 s (64 k-points) and 2.1 min (384 k-points) on 4 vCPUs (Intel Xeon).", "Together these used 2.3 vCPU-hours and 36 s of an H100.", "Its runs, timed or not, include those on the perfect crystal."]}}